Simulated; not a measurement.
{"formula": "BaLaAg5Al5", "space_group": "Pmmm", "property": "plasma frequency and Fermi velocity", "method": {"name": "r²SCAN", "program": "The DFT code and BoltzTraP2 26.3.1", "known_error": "In our tests on 28 metals, its plasma frequencies missed the measured ones by 13% in the median and were mostly too high, most of all in the magnets Fe and FeSn, at 1.7 and 2.6 times the measured."}, "notes": ["BoltzTraP2 interpolated the bands from 2520 irreducible k-points. The sums over the Fermi surface are at 300 K, without spin–orbit coupling. The plasma frequency is Drude's, unscreened. All electrons are taken to have one mean free path λ, which isn't calculated. Correlations that make electrons heavier are left out."], "structure": {"cell": {"a": 4.475, "b": 5.648, "c": 9.875}, "sites": [["Ba", "1a", 0, 0, 0], ["La", "1g", 0, 0.5, 0.5], ["Ag", "1d", 0.5, 0, 0.5], ["Ag", "2q", 0, 0, 0.3244], ["Ag", "2r", 0, 0.5, 0.1694], ["Al", "1f", 0.5, 0.5, 0], ["Al", "4v", 0.5, 0.2579, 0.2631]], "relaxed_in": "r²SCAN", "starting_structure": "a calculated one, made by putting other elements into a structure from the Materials Project or the Crystallography Open Database and relaxing it with the learned potential PET-OMat"}, "values": {"plasma_frequency_eV": 4.59, "rms_fermi_velocity_1e5_m_per_s": 6.89, "resistivity_times_mean_free_path_1e-16_ohm_m2": 16.9, "lowest_plasma_frequency_eV": 4.35, "highest_plasma_frequency_eV": 4.73, "resistivity_times_mean_free_path_along_best_axis_1e-16_ohm_m2": 15.9, "resistivity_times_mean_free_path_along_worst_axis_1e-16_ohm_m2": 17.5}, "ground_state": {"method": "r²SCAN", "program": "dft", "energy_above_hull_meV_per_atom": 40, "magnetic_order": "none"}, "notes_on_the_results": {"notes": ["The plasma frequency is 4.73 eV along a, 4.69 along b and 4.35 along c, with a root mean square of 4.59. On their own k-mesh, these sums have 0.35 states per eV and atom at the Fermi level.", "The resistivity times λ is 15.9 × 10⁻¹⁶ Ω m² along b, 17.4 along c and 17.5 along a, with a harmonic mean of 16.9."]}, "run_times": {"this_property": ["r²SCAN single point with band energies, 11 runs (12 atoms, 180 k-points): from 10 s (bands at 64 k-points) to 31 s (bands at 990 k-points) on 16 vCPUs (AMD EPYC), summing to 3.3 min.", "BoltzTraP2, band interpolation and Boltzmann transport, 5 runs (12 atoms): from 6 s (6 bands, 64 irreducible k-points) to 45 s (7 bands, 2,520 irreducible k-points) on 4 vCPUs (AMD EPYC), summing to 83 s.", "Together these used 58 vCPU-minutes."]}}